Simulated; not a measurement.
{"formula": "BiGeSbO6", "space_group": "P-31c", "property": "large polarons", "method": {"name": "r²SCAN, by Fröhlich's model and Feynman's solution of it, from the band masses, the Born charges and the vibrations at Γ", "program": "dft", "known_error": "In our tests on six simple semiconductors and halides, the electrons' coupling lay within 20% of the value that follows from measurements in five (listed by Devreese, arXiv:cond-mat/0004497) and was half of it in CuCl (whose measured phonon we took from memory), and holes, edges of d or f bands and compounds of Pb, Bi or Po weren't tested."}, "notes": ["Spin–orbit coupling is left out. Where an edge is made of the levels of Bi or Sb, other than s levels, it can change that carrier's mass severalfold, and the other values change with the mass.", "Masses are in electron masses, at the polar phonons' energy from each band edge, and α is the Fröhlich coupling. The model leaves out short-range forces, which can trap a carrier whatever its α.", "Here k is in the reciprocal vectors of the cell that is given.", "The remaining notes are on the crystal's structure and ground state.", "With spin–orbit coupling a gap in r²SCAN is usually too narrow, so it needn't be nearer the real one than the gap without."], "values": {"electron_frohlich_coupling": 1.89, "electron_polaron_binding_meV": 110, "electron_polaron_mass_m_e": 0.62, "hole_frohlich_coupling": 2.29, "hole_polaron_binding_meV": 134, "hole_polaron_mass_m_e": 1.0, "mean_longitudinal_polar_phonon_meV": 57}, "structure": {"cell": {"a": 5.139, "c": 10.026}, "sites": [["Bi", "2b", 0, 0, 0], ["Ge", "2c", "1/3", "2/3", 0.25], ["Sb", "2d", "2/3", "1/3", 0.25], ["O", "12i", 0.0121, 0.378, 0.1433]], "relaxed_in": "r²SCAN", "starting_structure": "a calculated one from the Alexandria database"}, "ground_state": {"method": "r²SCAN", "program": "dft", "energy_above_hull_meV_per_atom": 3, "magnetic_order": "none"}, "notes_on_the_results": {"notes": ["ε∞ is 4.63 and ε₀ is 24.5, and 1/ε∞ − 1/ε₀, as a mean over directions, is 0.175. The longitudinal polar modes that screen most lie between 18 and 87 meV. One mean stands for them only roughly.", "Electrons, at Γ: the conductivity mass is 0.43, and α uses ⟨√m⟩² = 0.44. Summed over the polar modes, α is 1.89, and with a mean phonon of 57 meV the length √(ħ/2mω) is 12.4 Å. The polaron is bound by 110 meV, and its mass is 0.62.", "Holes, at a point near k = (0.33, 0.33, 0.35): the conductivity mass is 0.64, and α uses ⟨√m⟩² = 0.65. Summed over the polar modes, α is 2.29, and with a mean phonon of 57 meV the length √(ħ/2mω) is 10.2 Å. The polaron is bound by 134 meV, and its mass is 1.0.", "The remaining notes are on the crystal's structure and ground state.", "Without spin–orbit coupling, a wide gap in r²SCAN of an oxide of Bi is typically within about 10% of the measured edge of absorption."]}, "run_times": {"this_property": ["r²SCAN DFPT Γ-point phonons, permittivity and Born charges with their ground state (18 atoms, 48 k-points, further k-points of its own for the field's response): 47 s on 16 vCPUs (Intel Xeon).", "r²SCAN single point with band energies, 2 runs (18 atoms, 48 k-points): 8 s (bands at 56 k-points) and 8 s (bands at 71 k-points) on 16 vCPUs (Intel Xeon).", "r²SCAN single point with band energies (18 atoms, 48 k-points, bands at 1 k-point): 5 s on 4 vCPUs (AMD EPYC).", "Together these used 17 vCPU-minutes."]}}